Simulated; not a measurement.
{"formula": "Ag2SBr2", "space_group": "C2/m", "property": "relaxed structure and formation energy", "method": {"name": "r²SCAN+rVV10", "program": "dft"}, "notes": ["The hull is built from a list of measured and predicted phases of these elements, in the same method. Most of those were relaxed by a learned potential and then loosely by DFT, which in a few left the potential's cell as it was.", "In our tests the cohesive energies of 22 transition metals missed by 0.4 eV per atom on average, and a compound carries its elements' errors in proportion.", "The states at the Fermi level are averaged over about 0.1 eV.", "A label such as Ag1 counts that element's sites, in the structure's order.", "The formation energy is relative to fcc Ag, orthorhombic S₈ and solid Br₂.", "Our list of phases has no other structure of this formula, so none was compared.", "r²SCAN+rVV10 puts Cu's and Ag's filled d levels too high, so such a compound's gap is typically 1 to 2 eV too narrow, and can close."], "structure": {"cell": {"a": 6.742, "b": 19.571, "c": 4.232, "beta": 121.66}, "sites": [["Ag", "4g", 0, 0.1057, 0], ["Ag", "4g", 0, 0.3067, 0], ["S", "4i", 0.1117, 0, 0.766], ["Br", "4h", 0, 0.2, 0.5], ["Br", "4h", 0, 0.3966, 0.5]], "relaxed_in": "r²SCAN+rVV10", "before_relaxation": {"source": "a calculated one from the Alexandria database", "space_group": "P-1", "cell": {"a": 4.353, "b": 6.546, "c": 10.22, "alpha": 76.27, "beta": 87.46, "gamma": 86.81}, "sites": [["Ag", "2i", 0.0134, 0.2622, 0.3573], ["Ag", "2i", 0.484, 0.8262, 0.1987], ["S", "2i", 0.1701, 0.0821, 0.0169], ["Br", "2i", 0.0197, 0.1856, 0.6301], ["Br", "2i", 0.4826, 0.6037, 0.7897]]}}, "values": {"formation_energy_eV_per_atom": -0.286, "energy_above_hull_meV_per_atom": 63, "cohesive_energy_eV_per_atom": 2.76, "band_gap_eV": 0.0, "states_at_fermi_level_per_eV_per_atom": 0.28, "unenhanced_sommerfeld_coefficient_mJ_per_K2_per_mol_of_atoms": 0.66, "density_g_per_cm3": 5.7, "volume_Å3_per_atom": 23.77, "magnetic_order": "none", "dimensions_of_bonding": 3, "is_polar": false, "nearest_neighbours_Å": {"S–S": 1.94, "Ag–S": 2.57, "Ag–Br": 2.75}, "neighbours": {"Ag1": "2 S at 2.57 Å and 4 Br (2 at 2.81 and 2 at 2.89 Å) [AgS₂Br₄ octahedron, angles 73 to 100°]", "Ag2": "6 Br (2 at 2.75, 2 at 2.89 and 2 at 2.97 Å) [AgBr₆ octahedron, angles 83 to 100°]", "S": "1 S at 1.94 Å and 2 Ag at 2.57 Å", "Br1": "6 Ag (2 at 2.81, 2 at 2.89 and 2 at 2.97 Å)", "Br2": "4 Ag (2 at 2.75 and 2 at 2.89 Å)"}, "shortest_distances_of_other_pairs_Å": {"Ag–Ag": 3.78}, "lowest_mixture_of_other_formulas": [{"formula": "AgBr", "space_group": "Fm-3m", "share_of_atoms": 0.8, "formation_energy_eV_per_atom": -0.436, "structure_is_from": "the Materials Project"}, {"formula": "S", "share_of_atoms": 0.2}], "energy_above_that_mixture_meV_per_atom": 63}, "notes_on_the_results": {"notes": ["DFT reaches this structure both by itself and after a learned potential has taken the relaxation's first steps. No distortion of lower symmetry was looked for, except any that an order of spins or orbitals brings, so the crystal may be unstable against one.", "The crystal's relaxation began in space group P-1 with 10 atoms in the primitive cell, and ended within 0.03 Å of the higher symmetry of space group C2/m.", "Through its 2 S and 4 Br, Ag1 shares edges with 6 Ag, and corners with 6 Ag (Ag–Br–Ag 98 to 178°). Through its 6 Br, Ag2 shares edges with 11 Ag, and corners with 4 Ag (Ag–Br–Ag 175 to 177°).", "No lower state came from starting with parallel or opposed spins.", "It has no gap, as the valence and conduction bands overlap, by at least 0.48 eV."], "on_the_method": {"known_error": "On compounds with a large volume per atom in our tests, it missed measured formation enthalpies by 0.06 eV per atom and volumes by 1.7% on average. Its competing phases and elements may have used any of our builds. Put on one zero, their energies agreed within 0.13 meV per atom in nine of ten, but about one magnetic run in fifty ended in another state."}}, "run_times": {"relaxation_and_ground_state": ["The learned potential PET-MAD, first guess at the structure, which DFT may not use (10 atoms): 17 s on 4 vCPUs (Intel Xeon).", "r²SCAN+rVV10 single point, 18 runs: from 6 s (10 atoms, 162 k-points, spin-polarised, light settings) to 60 s (20 atoms, 84 k-points, spin-polarised, light settings) on 16 vCPUs, summing to 6.9 min.", "r²SCAN+rVV10 relaxation, 5 runs (10 atoms): from 14 s (36 k-points, 12 steps) to 34 s (180 k-points, 7 steps) on 16 vCPUs (Intel Xeon), summing to 2.0 min.", "r²SCAN+rVV10 single point with band energies, 3 runs (10 atoms, 216 k-points): from 11 s (bands at 514 k-points) to 16 s (bands at 45 k-points) on 16 vCPUs, summing to 40 s.", "Together these used 2.6 vCPU-hours."]}}